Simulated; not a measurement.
{"formula": "Hf3N4", "space_group": "I-43d", "property": "the elastic constants, and the bulk, shear and Young's moduli, in a hybrid", "method": {"name": "small strains in a hybrid, starting from the crystal as relaxed in B3LYP", "program": "dft", "run_in": "B3LYP", "as_run": ["The DFT code strained the relaxed crystal in B3LYP. Its stresses are corrected for a coarse k-mesh by runs of r²SCAN."], "in_general": "The crystal is strained slightly along each independent direction, in the hybrid that relaxed it and its own magnetic order. Each cell's atoms are relaxed on a coarse k-mesh, and r²SCAN's change of stress on a fine one corrects for that, except in a magnetic or correlated insulator, or where a strain nearly closes r²SCAN's gap. The moduli are Hill's means at 0 K. The DFT code relaxes the crystal and each strained cell's atoms, and gives the stresses. Our own scripts combine them and fit the constants."}, "notes": ["The DFT code strained the relaxed crystal in B3LYP. Its stresses are corrected for a coarse k-mesh by runs of r²SCAN."], "structure": {"cell": {"a": 6.791}, "sites": [["Hf", "12a", 0.375, 0, 0.25], ["N", "16c", 0.0601, 0.0601, 0.0601]], "relaxed_in": "B3LYP", "starting_structure": "a measured one from the Crystallography Open Database"}, "values": {"bulk_modulus_in_GPa": 161, "shear_modulus_in_GPa": 70, "Young's_modulus_in_GPa": 183}, "notes_on_the_results": {"notes": ["Elastic constants in GPa (atoms relaxed under strains of about 1%): C₁₁ = 292, C₁₂ = 95.6, C₄₄ = 55.6.", "A polycrystal, by Hill's mean: bulk modulus 161 GPa, shear modulus 69.9 GPa, Young's modulus 183 GPa, Poisson's ratio 0.31.", "Held at the hybrid's lattice and not its own, and with its atoms relaxed, r²SCAN gives a bulk modulus of 149 GPa and a shear modulus of 71.7 GPa."]}, "run_times": {"this_calculation": ["r²SCAN relaxation in a fixed cell for the elastic constants (14 atoms, 5×5×5 k-mesh, 3 steps): 15 s on 4 vCPUs (Intel Xeon).", "r²SCAN relaxation in a fixed cell for the elastic constants, 2 runs (14 atoms, 5×5×5 k-mesh, 5 steps): 18 s each on 16 vCPUs.", "B3LYP relaxation in a fixed cell for the elastic constants, 2 runs (14 atoms, 32 k-points, 3 steps): 24 to 37 s each on 16 vCPUs.", "r²SCAN single point for the elastic constants, 4 runs (14 atoms): from 6 s (32 k-points) to 12 s (5×5×5 k-mesh) on 4 vCPUs (Intel Xeon), summing to 37 s.", "Together these used 29 vCPU-minutes."]}}